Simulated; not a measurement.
{"formula": "C18H20Cu2I2N2O4S2", "space_group": "P-1", "property": "band gap under pressure", "method": {"name": "r²SCAN+rVV10, from cells of slightly less and more volume with the shape and atoms relaxed, at 0 K", "program": "dft", "known_error": "In our tests of r²SCAN on nine mostly stiff crystals without moments, the gap's dE/d ln V was on average 1.0 eV from the measured one and its dE/dP 7 meV per GPa, though a soft crystal's error per GPa can be many times that."}, "notes": ["Its molecules, chains or layers are only weakly bound to one another, so the modulus, and any slope per GPa, is rough.", "The slopes leave out spin–orbit coupling, which can change them.", "The remaining notes are on the crystal's structure and ground state.", "r²SCAN binds monovalent Cu in halides too weakly against divalent Cu and the metal, by 0.3 to 0.5 eV for each Cu atom in our tests against measurement. So it makes the real CuCl, CuBr and CuI unstable, and halides with less Cu too stable.", "r²SCAN+rVV10 puts Cu's and Ag's filled d levels too high, so such a compound's gap is typically 0.6 to 1.1 eV too narrow, and can close."], "caution": "Some of these results are doubtful; see the notes after them.", "values": {"gap_slope_with_pressure_meV_per_GPa": -49.8, "gap_slope_with_log_volume_eV": 0.78, "least_direct_gap_slope_with_log_volume_eV": 0.78, "hydrostatic_bulk_modulus_GPa": 15.6}, "structure": {"cell": {"a": 4.367, "b": 10.336, "c": 12.104, "alpha": 98.96, "beta": 92.94, "gamma": 95.49}, "sites": [["N", "2i", 0.0516, 0.3245, 0.0971], ["H", "2i", 0.1586, 0.5042, 0.8637], ["H", "2i", 0.0889, 0.4622, 0.317], ["H", "2i", 0.103, 0.7005, 0.2973], ["H", "2i", 0.1449, 0.7227, 0.5289], ["H", "2i", 0.2064, 0.5128, 0.0796], ["H", "2i", 0.2583, 0.5582, 0.5109], ["H", "2i", 0.3972, 0.0413, 0.8607], ["H", "2i", 0.4325, 0.6878, 0.2197], ["H", "2i", 0.4475, 0.4528, 0.2572], ["H", "2i", 0.4872, 0.6899, 0.5991], ["Cu", "2i", 0.3467, 0.0788, 0.5636], ["C", "2i", 0.092, 0.8989, 0.9279], ["C", "2i", 0.0738, 0.4648, 0.1387], ["C", "2i", 0.127, 0.124, 0.9956], ["C", "2i", 0.1458, 0.7695, 0.8636], ["C", "2i", 0.2268, 0.0239, 0.9204], ["C", "2i", 0.2234, 0.2677, 0.0127], ["C", "2i", 0.2351, 0.5005, 0.2561], ["C", "2i", 0.3089, 0.649, 0.2858], ["C", "2i", 0.3377, 0.663, 0.5225], ["O", "2i", 0.328, 0.7455, 0.7929], ["O", "2i", 0.4151, 0.3266, 0.9644], ["S", "2i", 0.4304, 0.3009, 0.5903], ["I", "2i", 0.1669, 0.0104, 0.3474]], "relaxed_in": "r²SCAN+rVV10", "starting_structure": "a measured one from the Crystallography Open Database"}, "ground_state": {"method": "r²SCAN+rVV10", "program": "dft", "energy_above_hull_meV_per_atom": 185, "band_gap_eV": 0.29, "band_gap_with_spin_orbit_eV": 0.25, "magnetic_order": "none"}, "notes_on_the_results": {"notes": ["With 1% less and more volume (steps of 0.01 in ln V), and the shape and atoms relaxed, the pressure changes by +0.16 and −0.15 GPa, which is a bulk modulus of 15.6 GPa. Each 1% of volume changes a by 0.37%, b by 0.43% and c by 0.32%, and the angles too.", "The r²SCAN+rVV10 gap changes by −8 meV when squeezed and by +8 meV when stretched, so dE/d ln V is 0.78 eV and dE/dP is −49.8 meV per GPa.", "The gap stays direct, so the least direct gap has nearly the same slope.", "A slope of under 1 eV in the volume is within the method's error, so even its sign is unsure."]}, "run_times": {"this_property": ["r²SCAN+rVV10 relaxation in a fixed cell, 11 runs (50 atoms, 84 k-points): from 27 s (1 step) to 1.7 min (8 steps) on 16 vCPUs (AMD EPYC), summing to 12 min.", "r²SCAN+rVV10 single point with band energies, 2 runs (50 atoms, 56 k-points, bands at 153 k-points): 31 to 39 s each on 16 vCPUs.", "Together these used 3.5 vCPU-hours."]}}